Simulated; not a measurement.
{"formula": "SnVF4", "space_group": "Cmmm", "property": "relaxed structure and formation energy", "method": {"name": "r²SCAN+U (U = 1 eV on V)", "program": "dft", "known_error": "On oxides and halides with a U in our tests, it missed measured formation enthalpies by 0.03 eV per atom and volumes by 1% on average. Its competing phases and elements may have used any of our builds. Put on one zero, their energies agreed within 0.13 meV per atom in nine of ten, but about one magnetic run in fifty ended in another state."}, "notes": ["A learned potential took the relaxation's first steps, and DFT finished it. No distortion of lower symmetry was looked for, except any that an order of spins or orbitals brings, so the crystal may be unstable against one.", "The values with spin–orbit coupling rest on a further run, with no atom moved and the spins started along c. All the others leave it out.", "The hull is built from a list of measured and predicted phases of these elements, in the same method. Most of those were relaxed by a learned potential and then loosely by DFT, which in a few left the potential's cell as it was.", "The energies of the metals with a U, and of O₂, F₂ and Cl₂, each have a shift that is fitted to measured formation enthalpies.", "In our tests on fluorides of Cr and Co, the method favoured the metal's higher valence by about 0.2 eV per metal atom, which bears on the energy above the hull.", "A label such as F1 counts that element's sites, in the structure's order.", "The formation energy is relative to grey Sn, V's fitted energy and F₂'s fitted energy.", "Our list of phases has no other structure of this formula, so none was compared.", "In our tests on five chlorides and bromides, the gap in r²SCAN with a U was up to 1.5 eV too narrow. We have tested no fluoride, whose gap may be several eV too narrow.", "r²SCAN+U can choose the wrong magnetic order, or give one to a crystal that really has none."], "caution": "Some of these results are doubtful; see the notes after them.", "values": {"formation_energy_eV_per_atom": -2.576, "energy_above_hull_meV_per_atom": 158, "band_gap_eV": 1.25, "gap_is_direct": false, "least_direct_gap_eV": 1.38, "density_g_per_cm3": 4.36, "volume_Å3_per_atom": 15.59, "magnetic_order": "ferromagnetic", "kind_of_order_is_decided_in_this_method": false, "net_moment_μB_per_formula_unit": 3.0, "formation_energy_with_spin_orbit_eV_per_atom": -2.569, "band_gap_with_spin_orbit_eV": 1.23, "dimensions_of_bonding": 3, "is_polar": false, "nearest_neighbours_Å": {"V–F": 2.07, "Sn–F": 2.38}, "neighbours": {"Sn": "6 F (2 at 2.38 and 4 at 2.39 Å) [SnF₆ octahedron]", "V": "6 F (2 at 2.07 and 4 at 2.13 Å) [VF₆ octahedron, angles 73 to 107°]", "F1": "2 V at 2.13 Å (107° apart) and 1 Sn at 2.38 Å", "F2": "1 V at 2.07 Å and 2 Sn at 2.39 Å"}, "shortest_distances_of_other_pairs_Å": {"Sn–Sn": 3.43, "V–V": 3.43}, "lowest_mixture_of_other_formulas": [{"formula": "VF3", "space_group": "R-3c", "share_of_atoms": 0.667, "formation_energy_eV_per_atom": -3.193, "structure_is_from": "the Materials Project"}, {"formula": "SnF2", "space_group": "Pbcn", "share_of_atoms": 0.25, "formation_energy_eV_per_atom": -2.42, "structure_is_from": "our own calculations"}, {"formula": "Sn", "share_of_atoms": 0.083}], "energy_above_that_mixture_meV_per_atom": 158}, "structure": {"cell": {"a": 7.308, "b": 7.466, "c": 3.43}, "sites": [["Sn", "2a", 0, 0, 0], ["V", "2c", 0.5, 0, 0.5], ["F", "4g", 0.326, 0, 0], ["F", "4j", 0, 0.2231, 0.5]], "relaxed_in": "r²SCAN+U (U = 1 eV on V)", "before_relaxation": {"source": "a calculated one from the Alexandria database", "space_group": "Cmmm", "cell": {"a": 7.427, "b": 7.546, "c": 3.496}, "sites": [["Sn", "2a", 0, 0, 0], ["V", "2c", 0.5, 0, 0.5], ["F", "4g", 0.325, 0, 0], ["F", "4j", 0, 0.22, 0.5]]}}, "notes_on_the_results": {"notes": ["Through its 6 F, Sn shares edges with 2 Sn, and corners with 8 V. Through its 6 F, V shares edges with 2 V, and corners with 8 Sn.", "The SnF₂ in the mixture lies 4 meV per atom below a measured form, which is in space group C2/c (COD 1523455).", "The magnetic order is undecided, since the lowest states are too close to rank with confidence.", "The gap depends on the order: in r²SCAN+U and on the same k-points, another state, with opposed spins and no net moment, has a gap that is 0.08 eV wider.", "Occupations of the d shells' natural orbitals, out of 1 for each spin, with U = 1 eV on V: V, majority 1.00, 0.99, 0.98, 0.12, 0.10 and minority 0.10, 0.08, 0.03 × 2, 0.02.", "The band gap is indirect, from the zone-boundary point k = (0.5, 0.5, 0.5) to the zone-boundary point k = (0, 0, 0.5). Both edges of the gap belong to the majority spin. The least direct gap within one spin lies at the zone-boundary point k = (0, 0, 0.5). Here k is in the reciprocal axes of the conventional cell."]}, "run_times": {"relaxation_and_ground_state": ["The learned potential PET-OMat, first guess at the structure, which DFT may not use (6 atoms): 9 s on 4 vCPUs (AMD EPYC).", "r²SCAN+U single point, 12 runs: from 5 s (6 atoms, 64 k-points, light settings) to 18 s (6 atoms, 512 k-points, spin-polarised) on 4 vCPUs (AMD EPYC), summing to 1.9 min.", "r²SCAN+U single point, 2 runs (spin-polarised): 12 s (12 atoms, 256 k-points) and 16 s (24 atoms, 128 k-points) on 16 vCPUs (AMD EPYC).", "r²SCAN+U relaxation (6 atoms, 90 k-points, spin-polarised, 6 steps): 14 s on 4 vCPUs (AMD EPYC).", "r²SCAN+U single point with band energies, 3 runs (6 atoms, spin-polarised): from 7 s (64 k-points, bands at 15 k-points) to 23 s (512 k-points, bands at 97 k-points) on 4 vCPUs (AMD EPYC), summing to 45 s.", "r²SCAN+U+SOC single point with band energies (6 atoms, 64 k-points, bands at 15 k-points): 14 s on 4 vCPUs (AMD EPYC).", "Together these used 21 vCPU-minutes."]}}